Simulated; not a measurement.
{"formula": "LuCoGe", "space_group": "Pnma", "property": "relaxed structure and formation energy", "method": {"name": "r²SCAN", "program": "dft", "known_error": "On magnetic metals in our tests, it missed measured formation enthalpies by 0.08 eV per atom and volumes by 2% on average. Its competing phases and elements may have used one too. Put on one zero, their energies agreed within 0.13 meV per atom in nine of ten, but about one magnetic run in fifty ended in another state."}, "notes": ["The hull is built from a list of measured and predicted phases of these elements, in the same method. Most of those were relaxed by a learned potential and then loosely by DFT, which in a few left the potential's cell as it was.", "In our tests the cohesive energies of 22 transition metals missed by 0.4 eV per atom on average, and a compound carries its elements' errors in proportion.", "The states at the Fermi level are averaged over about 0.1 eV.", "The formation energy is relative to hcp Lu (ferromagnetic in r²SCAN, unlike the real metal; the moments lower it by about 25 meV per atom), ferromagnetic fcc Co (lower in r²SCAN than its usual form) and diamond Ge.", "r²SCAN puts the magnetic metals Cr, Fe and Co too low in energy beside many of their compounds, so one that has been made can seem unstable, most of all where that element is among its competing phases. In our tests, the formation energies of CoSb, Co₂P, Zr₂Co, HfCo₂, FeGe, FeSi and Cr₃Si lay about 0.1 to 0.2 eV per atom above measured ones, but those of Pt's alloys with Cr or Fe (CrPt₃, FePt, FePt₃ and Fe₃Pt) lay about as far below.", "r²SCAN can give a metal moments that are too large, or that the real one lacks, and can choose the wrong order."], "caution": "Some of these results are doubtful; see the notes after them.", "values": {"formation_energy_eV_per_atom": -0.64, "energy_above_hull_meV_per_atom": 0, "cohesive_energy_eV_per_atom": 4.95, "band_gap_eV": 0.0, "states_at_fermi_level_per_eV_per_atom": 0.36, "unenhanced_sommerfeld_coefficient_mJ_per_K2_per_mol_of_atoms": 0.85, "density_g_per_cm3": 10.18, "volume_Å3_per_atom": 16.67, "magnetic_order": "antiferromagnetic", "kind_of_order_is_decided_in_this_method": true, "net_moment_μB_per_formula_unit": 0.0, "dimensions_of_bonding": 3, "is_polar": false, "nearest_neighbours_Å": {"Co–Ge": 2.42, "Lu–Co": 2.8}, "neighbours": {"Lu": "6 Co (4 at 2.80 to 2.93 and 2 at 3.32 Å), 6 Ge (4 at 2.90, 1 at 2.99 and 1 at 3.15 Å) and 4 Lu (2 at 3.45 and 2 at 3.55 Å)", "Co": "4 Ge (2 at 2.42, 1 at 2.47 and 1 at 2.55 Å), 6 Lu (4 at 2.80 to 2.93 and 2 at 3.32 Å) and 2 Co at 3.09 Å", "Ge": "4 Co (2 at 2.42, 1 at 2.47 and 1 at 2.55 Å) and 6 Lu (4 at 2.90, 1 at 2.99 and 1 at 3.15 Å)"}, "shortest_distances_of_other_pairs_Å": {"Ge–Ge": 3.79}, "lowest_mixture_of_other_formulas": [{"formula": "Lu3Co2Ge3", "space_group": "Cmcm", "share_of_atoms": 0.889, "formation_energy_eV_per_atom": -0.71, "structure_is_by_analogy": true}, {"formula": "Co", "share_of_atoms": 0.111}], "energy_above_that_mixture_meV_per_atom": -9}, "structure": {"cell": {"a": 6.752, "b": 4.162, "c": 7.116}, "sites": [["Lu", "4c", 0.0108, 0.25, 0.2018], ["Co", "4c", 0.344, 0.25, 0.9377], ["Ge", "4c", 0.2078, 0.25, 0.6038]], "relaxed_in": "r²SCAN", "before_relaxation": {"source": "a calculated one from the Materials Project", "space_group": "Pnma", "cell": {"a": 6.731, "b": 4.181, "c": 7.177}, "sites": [["Lu", "4c", 0.01, 0.25, 0.2029], ["Co", "4c", 0.3123, 0.25, 0.9166], ["Ge", "4c", 0.1965, 0.25, 0.5886]]}}, "notes_on_the_results": {"notes": ["DFT reaches this structure both by itself and after a learned potential has taken the relaxation's first steps. No distortion of lower symmetry was looked for, except any that an order of spins or orbitals brings, so the crystal may be unstable against one.", "Learned potentials relaxed some other structures of this formula and put them higher, and DFT didn't calculate them, so one may still be lower. The nearest is in space group P4/nmm, and is estimated to lie about 25 meV per atom higher.", "The relaxed crystal is itself among the listed phases, one from the Materials Project, and the Materials Project or the COD lists a sample in its space group.", "In its magnetic order, a distortion strains the crystal by up to 0.4% and shifts atoms by up to 0.01 Å, which is averaged out in the structure that is given."]}, "run_times": {"relaxation_and_ground_state": ["r²SCAN single point, 5 runs (12 atoms): from 25 s (224 k-points, light settings) to 83 s (450 k-points, spin-polarised) on 4 vCPUs, summing to 3.3 min.", "r²SCAN single point, 18 runs (spin-polarised): from 16 s (12 atoms, 224 k-points, light settings) to 64 s (24 atoms, 240 k-points) on 16 vCPUs (AMD EPYC), summing to 10 min.", "r²SCAN relaxation, 2 runs (12 atoms, spin-polarised): 61 s (192 k-points, 5 steps) and 68 s (72 k-points, 6 steps) on 4 vCPUs (Intel Xeon 6975P-C).", "r²SCAN relaxation, 2 runs (spin-polarised): 61 s (12 atoms, 180 k-points, 6 steps) and 78 s (24 atoms, 96 k-points, 5 steps) on 16 vCPUs (AMD EPYC).", "r²SCAN single point, 2 runs (12 atoms, 224 k-points, spin-polarised, light settings): 55 s to 2.2 min each on 16 vCPUs (AMD EPYC).", "r²SCAN single point with band energies (24 atoms, 240 k-points, bands at 176 k-points, spin-polarised): 3.6 min on 16 vCPUs (AMD EPYC).", "Together these used 5.4 vCPU-hours."]}}